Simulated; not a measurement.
{"material": "amorphous SiO₂/largely crystalline HfO₂ with an oxide layer of 75% Sr and 25% Mo", "family": "dipole layers between amorphous silica and largely crystalline hafnia", "design": {"dopant": "Sr", "codopant": "Mo", "share": 25}, "added_cations_1e14_per_cm2": {"Mo": 1.81, "Sr": 5.44}, "method": "Learned potentials made this structure. NEP89 quenched the two films, and PET-MAD relaxed them, and then, with every mass set to 25 u, melted the middle of the stack at 5000 K, held it at 3200 K for 4.5 ps, cooled it to 1400 K in 9 ps and then to 100 K, and relaxed it. r²SCAN at 500 eV (PAW, Γ point, dipole correction) then relaxed it for up to 12 steps, towards 0.12 eV/Å. Atoms tagged 0 stayed where the potentials put them, and those tagged 2 moved as one body. The undoped stacks' and crystalline oxides' values were calculated beforehand in the DFT code, with the same PAW files. A threshold shift is the vacuum step of a blank, which is the same stack with a layer of HfO₂, less this stack's.", "check_against_measurements": "This method missed its check: for six elements, differences between mean shifts were 0.32 V off, where 0.25 was allowed and predicting no change gives 0.44. That supports a large change's direction, and not its size. The other quantities are unchecked. No measured shift was compared for Mo. Measured with Sr alone, in other stacks: the most negative of five caps of unknown dose (Kirsch et al., Applied Physics Letters, 2008), whose shifts were 0.25 to 0.6 V in size (Sivasubramani et al., VLSI Symposium 2007).", "limits": "There is no silicon channel, gate metal or fixed charge, and the layer was put at the interface by hand. The potentials have no explicit long-range electrostatics. PET-MAD's energies favour large dipoles more than r²SCAN's do, so it probably exaggerates differences between layers. The slab's free faces can set its gap. The melt's height is fixed by an assumed volume for each oxide, which the added thickness mostly repeats.", "note": "This is one small glass. Its step scatters from glass to glass by 0.6 to 1.2 V, depending on the layer, so only the mean of many is a prediction. A state's shares are as the DFT code divides it among the atoms, and another division would give other shares.", "zero_of_the_shifts": "The blank only adds HfO₂ to HfO₂, which should shift nothing, yet its vacuum step lies 0.26 ± 0.05 V from that of the stack with no layer, for an unknown cause. So the zero of these shifts is unsure by about that much, and those from the blank were mostly more negative than the measured ones.", "threshold_shift_of_all_cells_V": {"mean": -0.851, "standard_error": 0.081, "cells": 127, "mean_from_the_stack_with_no_layer": -0.588}, "r2SCAN": {"vacuum_step_hafnia_less_silica_eV": -1.112, "slab_gap_eV": 2.993, "highest_filled_state_shares": {"Si": 0.04, "O": 0.95, "Hf": 0.0, "Sr": 0.01, "Mo": 0.0}, "lowest_empty_state_shares": {"Si": 0.0, "O": 0.39, "Hf": 0.03, "Sr": 0.02, "Mo": 0.56}, "threshold_shift_V": -0.489, "largest_force_left_eV_per_angstrom": 0.514, "dopants": {"Mo": {"effective_coordination_number": 4.11, "oxygen_bond_angstrom": 1.785, "share_of_its_oxygens_on_Si": 0.11, "share_of_its_oxygens_on_Hf": 0.44}, "Sr": {"effective_coordination_number": 5.01, "oxygen_bond_angstrom": 2.514, "share_of_its_oxygens_on_Si": 0.27, "share_of_its_oxygens_on_Hf": 0.58}}, "Si_O_Si_bridges": 44, "oxygens_on_one_Si": 8, "O_O_bonds": 0}, "structure_from_the_learned_potentials": {"cell_angstrom": [10.5, 10.5, 29.0], "elements": "Si Si Si Si O Si O O O O O O O O Si O Si O O O O Si Si O Si O Si Si O Si O Si O O Si O O Si Si O Si O O O Si O Si O O O O O O O O Si O O O Si O O O O O O Si O O O Si O O O O Hf Hf Hf O O Hf O Hf O Hf O O Hf O O Hf Hf O O Hf Hf O O Hf Hf O O O O Hf O O Hf O Hf O O Hf O O O O O O O Hf O O O O Hf Hf O O O O O Hf Hf O O O O O O O O Hf Hf O Sr O Sr O O O O O O O O Sr Mo O Sr Sr Sr O Mo", "tags": "10110101010010101001100110010000001010010001110011011111001011010101111012222222211112211112212111111122111221212121221211121121221112221212222211111111111111111111", "positions_angstrom": [[5.504, 1.696, 13.68], [0.029, 0.477, 6.0], [4.196, 1.336, 10.802], [1.316, 1.074, 9.629], [0.359, 4.674, 5.361], [9.048, 2.37, 10.795], [9.82, 3.483, 7.383], [8.168, 1.122, 11.272], [0.684, 6.24, 7.571], [7.007, 9.081, 11.497], [0.181, 1.954, 5.349], [3.672, 9.9, 7.653], [10.088, 7.582, 9.864], [10.15, 7.222, 5.372], [4.388, 3.936, 9.266], [7.643, 7.976, 5.45], [10.334, 6.212, 8.982], [6.54, 6.491, 7.248], [8.519, 3.264, 5.08], [4.784, 0.068, 9.961], [1.234, 8.197, 11.96], [5.299, 6.483, 8.26], [2.772, 0.63, 7.051], [6.832, 2.475, 13.158], [8.173, 10.008, 11.02], [7.267, 3.893, 7.303], [9.726, 9.904, 8.521], [1.996, 4.945, 10.87], [4.418, 3.445, 7.752], [9.18, 8.419, 5.877], [9.658, 9.838, 5.201], [4.358, 3.107, 6.181], [4.987, 6.878, 5.169], [2.139, 1.494, 8.279], [7.84, 3.749, 13.161], [1.559, 10.446, 6.209], [5.603, 0.156, 14.201], [0.732, 6.16, 5.941], [6.57, 6.749, 5.66], [5.222, 7.996, 8.925], [3.713, 6.039, 5.832], [9.44, 8.628, 7.496], [3.912, 6.239, 7.436], [4.853, 2.681, 10.17], [4.182, 9.28, 9.131], [2.847, 6.312, 11.225], [8.556, 4.02, 8.258], [9.779, 0.637, 7.445], [4.463, 1.503, 12.392], [9.33, 7.024, 12.371], [2.232, 6.563, 5.439], [0.106, 1.951, 10.355], [5.395, 5.292, 9.392], [9.629, 9.548, 11.634], [8.342, 3.151, 9.578], [10.202, 8.027, 11.497], [7.074, 5.351, 5.01], [8.817, 5.601, 8.58], [9.056, 3.361, 12.086], [9.993, 3.36, 5.772], [0.593, 5.264, 10.048], [2.521, 1.151, 10.758], [3.708, 4.437, 5.484], [0.646, 10.116, 9.323], [3.584, 1.677, 6.092], [5.044, 2.517, 15.002], [7.146, 3.866, 5.678], [2.896, 4.292, 9.665], [3.032, 8.674, 10.097], [8.4, 9.973, 9.391], [2.754, 7.896, 11.526], [5.812, 2.971, 5.448], [0.489, 2.692, 19.775], [0.715, 6.574, 23.938], [7.719, 6.574, 23.93], [4.218, 10.455, 22.46], [5.968, 2.619, 23.56], [7.718, 10.457, 22.462], [5.968, 4.09, 22.168], [9.47, 6.618, 21.975], [9.467, 2.619, 23.567], [9.474, 10.487, 18.245], [3.91, 9.608, 14.336], [7.9, 2.618, 19.799], [5.863, 1.897, 16.761], [5.969, 6.618, 21.975], [9.469, 4.09, 22.176], [7.325, 4.23, 18.691], [3.394, 5.664, 15.526], [5.974, 5.66, 18.281], [4.244, 9.644, 18.092], [7.718, 5.205, 22.457], [7.714, 3.767, 23.988], [2.236, 3.474, 17.829], [0.718, 5.207, 22.463], [9.398, 6.672, 19.796], [4.119, 5.445, 20.346], [7.818, 0.088, 20.389], [0.534, 4.14, 18.448], [0.555, 9.292, 18.835], [7.773, 1.186, 15.799], [5.601, 2.785, 18.651], [2.465, 1.37, 21.978], [2.467, 9.343, 22.176], [9.521, 1.356, 19.832], [0.561, 0.065, 20.361], [3.895, 7.995, 19.576], [0.716, 10.457, 22.463], [5.97, 1.367, 21.977], [5.815, 6.939, 19.774], [2.464, 6.621, 21.979], [9.176, 5.181, 18.377], [4.218, 5.206, 22.459], [7.614, 5.441, 20.378], [4.22, 6.572, 23.933], [7.752, 7.978, 16.225], [9.467, 9.341, 22.171], [4.219, 3.764, 23.986], [4.463, 0.289, 20.017], [5.969, 9.339, 22.171], [6.268, 1.208, 19.836], [6.537, 0.288, 17.982], [7.72, 7.854, 19.707], [0.717, 1.324, 23.938], [0.755, 5.296, 20.217], [7.86, 8.959, 17.907], [2.468, 2.619, 23.563], [2.517, 0.391, 14.393], [7.716, 9.016, 23.988], [0.715, 9.017, 23.989], [0.781, 7.82, 20.153], [1.114, 7.355, 15.297], [2.486, 6.649, 19.925], [2.467, 7.869, 23.564], [4.218, 9.014, 23.987], [0.718, 3.767, 23.99], [1.862, 6.299, 17.97], [7.718, 1.324, 23.937], [3.722, 8.389, 12.726], [4.217, 1.322, 23.932], [2.468, 4.092, 22.174], [9.467, 1.37, 21.981], [5.968, 7.868, 23.56], [9.467, 7.868, 23.561], [5.86, 8.328, 18.19], [9.196, 6.573, 14.743], [8.692, 3.82, 14.596], [3.104, 2.599, 19.866], [4.144, 0.965, 17.192], [7.199, 5.19, 13.056], [0.544, 4.769, 16.022], [7.353, 3.451, 16.81], [1.794, 4.003, 12.105], [2.199, 9.762, 17.908], [4.159, 8.778, 16.121], [9.814, 2.629, 17.46], [5.604, 6.802, 16.187], [1.814, 6.015, 16.153], [10.343, 1.773, 14.983], [1.277, 1.92, 12.892], [1.917, 1.418, 16.498], [7.108, 6.772, 11.283], [9.697, 7.909, 18.163], [8.97, 2.462, 15.864]]}, "structure_after_r2SCAN": {"cell_angstrom": [10.5, 10.5, 29.0], "elements": "Si Si Si Si O Si O O O O O O O O Si O Si O O O O Si Si O Si O Si Si O Si O Si O O Si O O Si Si O Si O O O Si O Si O O O O O O O O Si O O O Si O O O O O O Si O O O Si O O O O Hf Hf Hf O O Hf O Hf O Hf O O Hf O O Hf Hf O O Hf Hf O O Hf Hf O O O O Hf O O Hf O Hf O O Hf O O O O O O O Hf O O O O Hf Hf O O O O O Hf Hf O O O O O O O O Hf Hf O Sr O Sr O O O O O O O O Sr Mo O Sr Sr Sr O Mo", "tags": "10110101010010101001100110010000001010010001110011011111001011010101111012222222211112211112212111111122111221212121221211121121221112221212222211111111111111111111", "positions_angstrom": [[5.508, 1.493, 13.536], [0.029, 0.477, 6.0], [4.198, 1.297, 10.726], [1.312, 1.118, 9.638], [0.359, 4.674, 5.361], [9.116, 2.404, 10.758], [9.82, 3.483, 7.383], [8.392, 1.103, 11.345], [0.684, 6.24, 7.571], [7.072, 9.131, 11.55], [0.181, 1.954, 5.349], [3.672, 9.9, 7.653], [10.219, 7.572, 9.811], [10.15, 7.222, 5.372], [4.391, 3.908, 9.269], [7.643, 7.976, 5.45], [10.34, 6.179, 8.966], [6.54, 6.491, 7.248], [8.519, 3.264, 5.08], [4.815, 0.042, 9.918], [1.311, 8.006, 11.965], [5.299, 6.483, 8.26], [2.772, 0.63, 7.051], [6.725, 2.372, 12.943], [8.288, 9.994, 11.07], [7.267, 3.893, 7.303], [9.726, 9.904, 8.521], [1.985, 4.908, 10.8], [4.418, 3.445, 7.752], [9.18, 8.419, 5.877], [9.658, 9.838, 5.201], [4.358, 3.107, 6.181], [4.987, 6.878, 5.169], [2.139, 1.494, 8.279], [7.822, 3.554, 13.127], [1.559, 10.446, 6.209], [5.755, -0.056, 14.058], [0.732, 6.16, 5.941], [6.57, 6.749, 5.66], [5.215, 7.991, 8.924], [3.713, 6.039, 5.832], [9.44, 8.628, 7.496], [3.912, 6.239, 7.436], [4.893, 2.66, 10.183], [4.178, 9.268, 9.103], [2.899, 6.259, 10.95], [8.556, 4.02, 8.258], [9.779, 0.637, 7.445], [4.401, 1.364, 12.345], [9.345, 6.884, 12.229], [2.232, 6.563, 5.439], [0.168, 2.082, 10.297], [5.364, 5.279, 9.393], [9.71, 9.429, 11.638], [8.336, 3.056, 9.506], [10.271, 7.924, 11.45], [7.074, 5.351, 5.01], [8.817, 5.601, 8.58], [8.913, 3.52, 11.917], [9.993, 3.36, 5.772], [0.573, 5.179, 9.999], [2.541, 1.176, 10.739], [3.708, 4.437, 5.484], [0.625, 10.165, 9.347], [3.584, 1.677, 6.092], [5.066, 2.124, 14.944], [7.146, 3.866, 5.678], [2.871, 4.123, 9.672], [2.999, 8.706, 10.052], [8.424, 9.967, 9.429], [2.812, 7.797, 11.408], [5.812, 2.971, 5.448], [0.685, 1.372, 19.201], [0.931, 5.218, 23.42], [7.935, 5.218, 23.413], [4.434, 9.099, 21.942], [6.183, 1.264, 23.043], [7.934, 9.101, 21.944], [6.184, 2.734, 21.65], [9.686, 5.262, 21.457], [9.683, 1.263, 23.049], [9.78, 9.27, 17.718], [4.202, 9.122, 14.26], [8.124, 1.31, 19.27], [6.046, 0.74, 16.215], [6.185, 5.262, 21.457], [9.684, 2.734, 21.658], [7.494, 2.955, 18.219], [3.718, 4.708, 14.921], [6.218, 4.446, 17.767], [4.478, 8.381, 17.549], [7.934, 3.849, 21.94], [7.93, 2.411, 23.47], [2.405, 2.101, 17.277], [0.934, 3.851, 21.945], [9.597, 5.37, 19.285], [4.324, 4.087, 19.83], [8.018, -1.252, 19.822], [0.766, 2.873, 17.932], [0.779, 7.962, 18.353], [8.054, 0.162, 15.157], [5.761, 1.52, 18.174], [2.68, 0.014, 21.46], [2.683, 7.987, 21.659], [9.741, 0.047, 19.357], [0.777, -1.265, 19.864], [4.096, 6.664, 19.033], [0.932, 9.101, 21.945], [6.186, 0.011, 21.46], [6.033, 5.681, 19.269], [2.68, 5.265, 21.462], [9.396, 3.889, 17.864], [4.434, 3.85, 21.941], [7.846, 4.129, 19.878], [4.435, 5.216, 23.415], [7.946, 7.079, 15.773], [9.683, 7.986, 21.654], [4.434, 2.409, 23.468], [4.664, -0.962, 19.409], [6.184, 7.983, 21.653], [6.485, -0.057, 19.303], [6.764, -0.881, 17.43], [7.942, 6.556, 19.261], [0.933, -0.032, 23.42], [1.001, 3.944, 19.716], [8.066, 7.829, 17.531], [2.684, 1.263, 23.045], [2.65, -0.31, 14.159], [7.932, 7.66, 23.47], [0.93, 7.661, 23.471], [0.997, 6.466, 19.632], [1.426, 6.41, 15.056], [2.72, 5.302, 19.41], [2.682, 6.513, 23.047], [4.434, 7.658, 23.469], [0.934, 2.411, 23.473], [2.088, 4.878, 17.454], [7.934, -0.032, 23.419], [3.963, 8.129, 12.498], [4.433, -0.033, 23.414], [2.684, 2.736, 21.656], [9.683, 0.014, 21.463], [6.184, 6.512, 23.043], [9.683, 6.512, 23.043], [6.102, 7.138, 17.772], [9.548, 5.931, 14.407], [8.788, 3.196, 14.42], [3.321, 1.344, 19.363], [4.337, -0.375, 16.39], [7.238, 5.032, 13.4], [1.027, 3.624, 15.164], [7.53, 2.242, 16.372], [1.786, 4.13, 12.146], [2.428, 8.424, 17.442], [4.484, 7.623, 15.601], [10.107, 1.461, 16.792], [5.961, 5.598, 15.577], [2.145, 4.921, 15.597], [10.439, 1.054, 14.18], [2.014, 2.067, 13.215], [1.726, 0.027, 16.239], [6.982, 6.831, 11.596], [9.872, 6.649, 17.667], [9.138, 1.518, 15.262]]}, "run_times": ["melt and quench of 2 cells with the learned potential PET-MAD, 64 runs (164 atoms): 2,013 to 4,847 s each on 4 vCPUs (AMD EPYC, Intel Xeon).", "r²SCAN relaxation, 128 runs (164 atoms): 104 to 1,006 s each on 16 vCPUs (AMD EPYC, Intel Xeon).", "HSE06 single point, 4 runs (164 atoms): 482 to 941 s each on 16 vCPUs (AMD EPYC, Intel Xeon)."]}